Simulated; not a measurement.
{"formula": "Cs2Hg3Sn2S8", "space_group": "P-1", "property": "large polarons", "method": {"name": "r²SCAN+rVV10, by Fröhlich's model and Feynman's solution of it, from the band masses, the Born charges and the vibrations at Γ, with the response to a field in r²SCAN", "program": "dft", "known_error": "In our tests on six simple semiconductors and halides, the electrons' coupling lay within 20% of the value that follows from measurements in five (listed by Devreese, arXiv:cond-mat/0004497) and was half of it in CuCl (whose measured phonon we took from memory), and holes, edges of d or f bands and compounds of Pb, Bi or Po weren't tested."}, "notes": ["Spin–orbit coupling is left out. Where an edge is made of the levels of Hg or Sn, other than s levels, it can change that carrier's mass severalfold, and the other values change with the mass.", "Masses are in electron masses, at the polar phonons' energy from each band edge, and α is the Fröhlich coupling. The model leaves out short-range forces, which can trap a carrier whatever its α.", "Here k is in the reciprocal vectors of the cell that is given.", "The remaining notes are on the crystal's structure and ground state.", "The gap in r²SCAN+rVV10 is typically 20 to 30% too narrow, by our tests."], "caution": "Some of these results are doubtful; see the notes after them.", "values": {"electron_frohlich_coupling": null, "electron_polaron_binding_meV": null, "electron_polaron_mass_m_e": null, "hole_frohlich_coupling": null, "hole_polaron_binding_meV": null, "hole_polaron_mass_m_e": null, "mean_longitudinal_polar_phonon_meV": null}, "structure": {"cell": {"a": 6.818, "b": 7.895, "c": 9.124, "alpha": 107.66, "beta": 92.71, "gamma": 109.44}, "sites": [["Cs", "2i", 0.3877, 0.5423, 0.7524], ["Hg", "1a", 0, 0, 0], ["Hg", "2i", 0.1652, 0.9135, 0.622], ["Sn", "2i", 0.2432, 0.8328, 0.2379], ["S", "2i", -0.0068, 0.6987, -0.0036], ["S", "2i", 0.1662, 0.6364, 0.3982], ["S", "2i", 0.2272, 0.1362, 0.3842], ["S", "2i", 0.4245, 0.1385, 0.8507]], "relaxed_in": "r²SCAN+rVV10", "starting_structure": "a calculated one from the Materials Project"}, "ground_state": {"method": "r²SCAN+rVV10", "program": "dft", "energy_above_hull_meV_per_atom": 0, "magnetic_order": "none"}, "notes_on_the_results": {"notes": ["A polar vibration is so soft that the coupling depends on small errors in the forces. The lowest polar one lies at 31 cm⁻¹, and its kinetic energy is 82% Hg and 12% S. Adding (2.5 meV)² to the square of each vibration's energy changes the coupling by more than our limit of 8%.", "ε∞ is 5.08 and ε₀ is 11.0, and 1/ε∞ − 1/ε₀, as a mean over directions, is 0.104. The longitudinal polar modes that screen most lie between 7 and 45 meV. One mean stands for them only roughly. Of all this, only ε∞ counts as a value.", "Electrons, at Γ: the conductivity mass is 0.31, and α uses ⟨√m⟩² = 0.33. Summed over the polar modes, α is 1.75, and with a mean phonon of 18 meV the length √(ħ/2mω) is 25.5 Å. The polaron is bound by 32.3 meV, and its mass is 0.44. None of these numbers for the electrons counts as a value, since they rest on that soft vibration.", "Holes, at the zone-boundary point k = (0, 0, 0.5): the conductivity mass is 1.3, and α uses ⟨√m⟩² = 1.6. Summed over the polar modes, α is 3.99, and with a mean phonon of 18 meV the length √(ħ/2mω) is 11.5 Å. The polaron is bound by 74.2 meV, and its mass is 5.4. With the band's anisotropy, the coupling is taken to add to the polaron's mass as α = 5.11 would in a round band. By direction and band, the masses run from about 0.62 to 6.5 or more, so one mass stands for them only roughly. None of these numbers for the holes counts as a value, since they rest on that soft vibration."]}, "run_times": {"this_property": ["r²SCAN+rVV10 finite-difference Γ-point phonons with their ground state (15 atoms, 48 k-points): 2.7 min on 16 vCPUs (AMD EPYC).", "r²SCAN DFPT permittivity and Born charges with their ground state (15 atoms, 48 k-points, further k-points of its own for the field's response): 1.8 min on 16 vCPUs (Intel Xeon).", "r²SCAN+rVV10 single point with band energies, 2 runs (15 atoms, 24 k-points, bands at 189 k-points): 25 to 28 s each on 16 vCPUs (Intel Xeon).", "Together these used 86 vCPU-minutes."]}}